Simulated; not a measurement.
{"material": "amorphous Ta₆₄Zr₂₆Al₁₀ oxide", "nominal_atomic_percent": {"Al": 3.06, "O": 69.42, "Ta": 19.57, "Zr": 7.95}, "how_its_cells_were_made": "The learned potential PET-MAD-S 1.6 cooled 6 melts of about 99 atoms (starting temperature 4200 to 4500 K) at 93 to 99 K/ps, with its pressure corrected to DFT's, to 45% of their starting temperature, and then to 300 K in a few ps. VASP, in r²SCAN+rVV10 without spin, then relaxed each glass's atoms and volume at 0 K. Springs kept the hot anions from pairing. So fast a quench leaves more disorder than a real glass has, and the composition may really crystallise or unmix.", "cell": "Number 2 of 6. One cell's values scatter about the glass's.", "atoms_in_the_cell": {"Al": 3, "O": 68, "Ta": 19, "Zr": 8}, "structure": {"method": "A learned potential's quench, last relaxed in r²SCAN+rVV10 by our DFT code.", "cubic_cell_side_angstrom": 10.892, "positions_angstrom": {"Al": [[3.39, 5.97, 3.2], [8.65, 10.49, 1.95], [4.45, 3.56, 1.38]], "O": [[1.78, 9.32, 6.58], [0.2, 6.71, 2.45], [1.68, 0.47, 0.63], [1.89, 9.85, 9.0], [7.77, 9.45, 0.83], [4.83, 1.55, 6.4], [6.15, 6.53, 6.23], [7.22, 7.28, 4.17], [3.09, 2.28, 8.71], [4.7, 6.76, 3.91], [9.87, 10.32, 5.96], [5.57, 7.53, 0.93], [3.03, 9.26, 1.74], [0.74, 9.51, 2.83], [8.51, 6.53, 1.59], [4.07, 8.42, 9.59], [4.4, 0.97, 3.1], [5.91, 9.24, 3.17], [0.85, 4.28, 8.31], [10.15, 9.67, 8.96], [3.57, 7.13, 7.18], [1.56, 3.72, 10.7], [8.86, 7.64, 6.94], [0.1, 8.24, 5.02], [8.04, 6.45, 9.43], [3.7, 9.47, 4.45], [8.83, 4.16, 5.82], [7.87, 0.73, 7.29], [4.72, 9.5, 6.88], [6.43, 4.36, 7.74], [6.08, 4.18, 4.88], [2.18, 5.4, 4.4], [9.37, 6.45, 4.44], [7.69, 1.01, 2.33], [5.95, 3.01, 2.16], [3.79, 2.23, 0.49], [10.17, 10.85, 1.07], [0.71, 8.52, 0.23], [1.23, 2.35, 2.33], [7.12, 3.87, 10.68], [2.09, 7.64, 3.82], [7.68, 1.29, 10.62], [10.86, 4.51, 3.57], [1.34, 3.25, 5.92], [7.01, 9.52, 5.73], [2.95, 6.67, 1.58], [5.22, 6.18, 9.14], [9.25, 4.01, 8.44], [0.17, 5.62, 6.2], [4.63, 4.95, 0.38], [9.26, 3.3, 1.46], [5.63, 0.24, 8.61], [2.02, 0.91, 6.82], [3.49, 2.72, 4.83], [10.51, 5.26, 0.38], [2.41, 6.33, 9.96], [3.7, 4.3, 7.07], [8.71, 9.26, 3.19], [8.0, 4.61, 3.17], [6.89, 1.25, 5.02], [3.49, 4.21, 2.7], [0.56, 1.08, 9.31], [1.63, 0.39, 4.18], [10.28, 1.9, 6.76], [10.65, 6.87, 9.06], [5.26, 10.57, 0.68], [7.53, 9.05, 9.04], [9.94, 1.02, 3.63]], "Ta": [[0.79, 5.45, 9.79], [7.65, 4.66, 9.11], [10.55, 3.91, 6.88], [9.68, 5.13, 2.1], [1.83, 9.44, 4.66], [3.09, 2.45, 6.76], [0.51, 10.29, 10.37], [4.94, 5.64, 7.39], [2.25, 2.1, 10.37], [9.02, 7.96, 8.7], [6.18, 0.16, 6.8], [4.25, 6.67, 10.78], [7.6, 5.3, 4.83], [1.53, 8.01, 1.84], [0.47, 6.41, 4.51], [7.6, 2.5, 1.19], [0.53, 0.65, 2.58], [3.33, 8.83, 7.97], [4.53, 10.21, 2.33]], "Zr": [[6.69, 10.51, 10.17], [8.88, 8.5, 5.03], [8.89, 1.12, 5.52], [5.41, 2.37, 4.24], [1.86, 3.47, 3.88], [0.4, 0.04, 7.45], [5.41, 8.2, 5.02], [7.21, 7.92, 2.06]]}}, "density": {"method": "The volume that VASP's r²SCAN+rVV10 gave after the learned potential's quench.", "known_error": "It was 4% from the measured density (root mean square) in 45 oxide glasses and dense films.", "g_per_cm3": 6.86}, "thermal_conductivity": {"method": "Calculated by the harmonic theory of Allen and Feldman, in r²SCAN+rVV10 without spin, by our plane-wave PAW DFT code. That relaxed the cell's atoms again at its volume, to 0.003 eV/Å, and found its force constants by perturbation theory, at 500 eV and Γ. They were interpolated to 4×4×4 wavevectors, with the long-ranged forces of the Born charges. A mode's diffusivity sums its couplings to the others by the heat flux, and we gave that sum's delta function a Gaussian's standard deviation of 1.1 meV, which is four spacings of the lower half of the modes. The modes have Bose–Einstein statistics, and the structure is frozen at every temperature. Anharmonicity, the long free paths of sound waves, any electrons' heat and a film's interfaces are left out.", "known_error": "It usually reads low, and it failed its check on films. For about 55 bulk oxide glasses at room temperature, it gave a median 0.8 of the measured value, and 0.65 to 1.1 for eight in ten. About a quarter of those were measured as diffusivities, which we multiplied by our own heat capacities. For 19 oxide and nitride films the median was 0.8 too, but that range was 0.5 to 1.6, and it predicted the changes between one laboratory's films no better than assuming none. In–Zn and In–Ga–Zn oxides read 0.45 to 0.75, and no oxide of Hf or Zr could be checked. Other temperatures are nearly unchecked, and the cold values can be much lower still, as Si₃N₄'s was at 100 K.", "cautions": ["Some of these results are doubtful; see the notes after them."], "at_300_k_w_per_m_k": 0.785, "along_x_y_and_z_at_300_k_w_per_m_k": [0.793, 0.794, 0.768], "by_temperature_w_per_m_k": {"100 K": 0.411, "150 K": 0.555, "200 K": 0.656, "250 K": 0.73, "300 K": 0.785, "400 K": 0.856, "500 K": 0.898, "600 K": 0.924}, "notes_on_the_results": {"cautions": ["In this cell, some interpolated modes away from Γ are imaginary, and are left out."]}}, "dielectric_response": {"method": "Perturbation theory in r²SCAN+rVV10 by our DFT code, on a shifted 2×2×2 mesh, with the ions' part from the harmonic modes at Γ. One soft mode can dominate that part in a cell.", "known_error": "These weren't themselves checked against measurements. In 356 oxide cells both constants were a median 2% above those of a method in VASP, whose static constant erred by about 25% against measured oxides. That one was 1.6 to 1.8 times too high for five of nine films with much La or Zr, and only 0.4 to 0.6 of the four highest measured constants, those of Nb₂O₅, SrTa₂O₆, LaLuO₃ and a bismuth borate.", "electronic_dielectric_constant": 4.33, "static_dielectric_constant": 19.7, "mean_born_charges_e": {"Al": 3.2, "O": -2.48, "Ta": 6.06, "Zr": 5.46}}, "run_times": ["r²SCAN+rVV10 relaxation, perturbation theory with a field and Allen–Feldman sums in our DFT code (98 atoms): 510 s on 16 vCPUs (AMD EPYC)."]}